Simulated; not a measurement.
{"formula": "BaAg2Te2", "space_group": "Pnma", "property": "lattice thermal conductivity", "of": {"temperature_K": 300}, "method": {"name": "harmonic phonons by finite displacements in r²SCAN+rVV10", "program": "Our DFT code for the forces and phonopy 4.13 for the interpolation, with our own scripts for the force constants and sums", "known_error": "In our tests of r²SCAN, 11 of 136 crystals with a measured structure had an imaginary mode, and in 7 crystals whose lowest mode was at 20i to 73i cm⁻¹, VASP's lay within 9 cm⁻¹ of it."}, "notes": ["Wavevectors q are in the reciprocal axes of the conventional cell.", "The values leave out spin–orbit coupling.", "The remaining notes are on the crystal's structure and ground state.", "r²SCAN+rVV10 puts Cu's and Ag's filled d levels too high, so such a compound's gap is typically 0.6 to 1.1 eV too narrow, and can close.", "With spin–orbit coupling a gap in r²SCAN+rVV10 is usually too narrow, so it needn't be nearer the real one than the gap without."], "caution": "The crystal's structure or ground state is in some doubt; see the notes after the results.", "structure": {"cell": {"a": 10.908, "b": 4.602, "c": 11.824}, "sites": [["Ag", "4c", 0.0566, 0.25, 0.0816], ["Ag", "4c", 0.0574, 0.25, 0.5475], ["Ba", "4c", 0.2543, 0.25, 0.8066], ["Te", "4c", 0.3149, 0.25, 0.5196], ["Te", "4c", 0.4794, 0.25, 0.1886]], "relaxed_in": "r²SCAN+rVV10", "starting_structure": "a calculated one from the Materials Project"}, "values": {"conductivity_W_per_m_K": null}, "ground_state": {"method": "r²SCAN+rVV10", "program": "our DFT code", "energy_above_hull_meV_per_atom": 0, "magnetic_order": "none"}, "notes_on_the_results": {"notes": ["No conductivity was calculated, since the Boltzmann equation needs every phonon to be real.", "There are imaginary modes at 3 of the 9 wavevectors that were calculated. The lowest calculated mode is 7i cm⁻¹ at q = (1/3, 0, 0). It has 41% of its kinetic energy on Ag, 41% on Te and 18% on Ba, and moves the atoms mostly along b. Ag moves furthest. So the crystal would probably distort at 0 K, unless zero-point motion prevents it. Heat can make such a structure stable, which harmonic phonons can't show.", "The remaining notes are on the crystal's structure and ground state.", "An estimate puts this formula's other structure higher. It rests on a stored DFT result in VASP's r²SCAN+rVV10, shifted by a fit to the scale of our DFT code's r²SCAN+rVV10. Only the shift depends on a structure that a learned potential relaxed.", "The ground state's band edges weren't searched for again with spin–orbit coupling, so its gap with that may be too wide."]}, "run_times": {"this_property": ["Our DFT code, r²SCAN+rVV10 single point, 104 runs: from 17 s (20 atoms, 63 k-points) to 3.6 min (60 atoms, 21 k-points) on 16 vCPUs, summing to 2.7 h.", "Our DFT code, r²SCAN DFPT permittivity and Born charges with their ground state (20 atoms, 40 k-points, 160-point k-mesh for the density and further k-points of its own for the field's response): 7.4 min on 16 vCPUs (AMD EPYC).", "phonopy, phonon spectrum and thermal properties from given force constants (20 atoms): 4 s on 4 vCPUs (AMD EPYC).", "phonopy, phonon density of states from given force constants (20 atoms): 2 s on 4 vCPUs (AMD EPYC).", "Together these used 45 vCPU-hours."]}}